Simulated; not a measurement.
{"formula": "MgCdSe2", "space_group": "I-42d", "property": "lattice thermal conductivity", "of": {"temperature_K": 300}, "method": {"name": "the phonons' Boltzmann equation with three-phonon, four-phonon and isotope scattering, and wave-like tunnelling between branches, on forces from r²SCAN+rVV10", "program": "The DFT code, phono3py 4.13 and FourPhonon 1.3, with our own scripts for the force constants", "known_error": "In our test of r²SCAN near 300 K on 44 crystals that are bonded in three dimensions, it lay typically 13% above single crystals' measured values and 50% above polycrystals', and one in ten was off by a factor of 2."}, "notes": ["Mg and Cd are ordered here on sites with like surroundings, over which a real sample may mix them at random. The conductivity is the ordered model's. Scattering by disorder is left out, so the disordered alloy's may be several times lower, above all where it mixes unlike masses.", "The conductivity is a mean over directions, for the perfect lattice as it is at 0 K, whether or not that survives to this temperature.", "The force constants were fitted to the forces in 140 randomly displaced supercells, with Born charges found by perturbation theory with r²SCAN.", "The strongest bonds set the cubic forces' share, which says little of a loosely held atom.", "The carriers' medians are weighted by the heat that each mode carries, and that of the free path needn't be the product of the other two. These medians follow whichever modes still carry the heat, so more scattering can raise them.", "Branches are counted from the lowest at each wavevector.", "The phonons' mesh has 1,210 wavevectors, and a listed mode's share of the heat is that of all its equivalent wavevectors together. The modes nearest Γ also stand for the longer waves that the mesh misses, so their shares, and those of the lowest frequencies, depend on the mesh. The four-phonon rates are sampled at random, so the lifetime and share of a mode that is scattered mostly that way can be far off.", "Tunnelling between branches is in the conductivity, and is left out of the shares of the heat and of the medians.", "Wavevectors q are in the reciprocal axes of the conventional cell.", "The remaining notes are on the crystal's structure and ground state.", "The gap in r²SCAN+rVV10 is typically 20 to 30% too narrow, by our tests."], "caution": "Some of these results are doubtful; see the notes after them.", "values": {"conductivity_W_per_m_K": 5.2, "conductivity_by_axis_W_per_m_K": {"a": 5.2, "b": 5.2, "c": 5.2}, "isotopically_pure_conductivity_W_per_m_K": 5.3, "conductivity_in_100_nm_grains_W_per_m_K": 2.5, "conductivity_by_axis_within_one_100_nm_grain_W_per_m_K": {"a": 2.6, "b": 2.6, "c": 2.5}, "frequency_below_which_heat_is_carried_in_100_nm_grains_cm-1": {"50%": 39, "90%": 111}, "percent_of_heat_by_the_lowest_three_branches_in_100_nm_grains": 59, "lattice_thermal_diffusivity_mm2_per_s": 3.6, "isochoric_heat_capacity_MJ_per_m3_K": 1.43, "heat_carriers": {"median_free_path_nm": 120, "median_speed_km_per_s": 1.9, "median_lifetime_ps": 54, "percent_of_heat_capacity_that_carries_half_the_heat": 0.67}, "frequency_below_which_heat_is_carried_cm-1": {"50%": 29, "90%": 78}, "percent_of_heat_by_frequency_cm-1": {"0 to 20": 29, "20 to 40": 44, "40 to 60": 11, "60 to 80": 6, "80 to 100": 3, "100 to 120": 3, "over 120": 4}, "percent_of_heat_by_branch": {"1": 28, "2": 29, "3": 21, "4": 2, "5": 4, "6": 3, "7 to 24": 12}, "modes_that_carry_the_most_heat": [{"branch": 3, "at": "q = (1/11, 0, 0)", "equivalent_wavevectors": 4, "frequency_cm-1": 19, "speed_km_per_s": 3.7, "lifetime_ps": 180, "percent_of_heat": 5.4}, {"branch": 1, "at": "q = (1/11, 0, 0)", "equivalent_wavevectors": 4, "frequency_cm-1": 10, "speed_km_per_s": 1.9, "lifetime_ps": 550, "percent_of_heat": 4.5}, {"branch": 2, "at": "q = (1/11, 0, 0)", "equivalent_wavevectors": 4, "frequency_cm-1": 11, "speed_km_per_s": 2.1, "lifetime_ps": 450, "percent_of_heat": 4.3}, {"branch": 3, "at": "q = (1/11, 0, 1/5)", "equivalent_wavevectors": 8, "frequency_cm-1": 30, "speed_km_per_s": 3.7, "lifetime_ps": 74, "percent_of_heat": 4.2}, {"branch": 3, "at": "q = (0, 0, 1/5)", "equivalent_wavevectors": 2, "frequency_cm-1": 21, "speed_km_per_s": 3.7, "lifetime_ps": 170, "percent_of_heat": 2.9}, {"branch": 3, "at": "q = (1/11, 1/11, 0)", "equivalent_wavevectors": 4, "frequency_cm-1": 28, "speed_km_per_s": 3.9, "lifetime_ps": 94, "percent_of_heat": 2.7}, {"branch": 2, "at": "q = (1/11, 0, 1/5)", "equivalent_wavevectors": 8, "frequency_cm-1": 18, "speed_km_per_s": 2.3, "lifetime_ps": 120, "percent_of_heat": 2.6}, {"branch": 1, "at": "q = (0, 0, 1/5)", "equivalent_wavevectors": 2, "frequency_cm-1": 12, "speed_km_per_s": 2.1, "lifetime_ps": 340, "percent_of_heat": 1.9}], "heat_capacity_weighted_anharmonic_linewidth_percent_of_frequency": 1.2, "cubic_forces_at_classical_thermal_displacements_percent_of_harmonic": 23, "four_phonon_percent_of_heat_carrying_phonons_scattering": 20, "tunnelling_percent_of_conductivity": 2}, "structure": {"cell": {"a": 6.006, "c": 12.043}, "sites": [["Mg", "4a", 0, 0, 0], ["Cd", "4b", 0, 0, 0.5], ["Se", "8d", 0.2376, 0.25, 0.125]], "relaxed_in": "r²SCAN+rVV10", "starting_structure": "a calculated one from the Alexandria database"}, "ground_state": {"method": "r²SCAN+rVV10", "program": "dft", "energy_above_hull_meV_per_atom": 13, "magnetic_order": "none"}, "notes_on_the_results": {"notes": ["The conductivity would be 27% higher without four-phonon scattering, and 1% lower in the relaxation-time approximation.", "Our own correction for the longest sound waves, which phono3py's mesh samples poorly, gives 14% of the conductivity.", "The grains' walls are taken to scatter every phonon. The conductivity in grains includes 0.11 W/(m K) of tunnelling, which was calculated again with the walls' scattering added to the modes' widths. The values by axis within one grain include tunnelling.", "By the fitted force constants, the lowest optical mode at Γ is 51 cm⁻¹, moving the atoms mostly perpendicular to c, with 63% of its kinetic energy on Cd and 34% on Se; and the lowest mode of the waves that double the cell, at q = (1/2, 1/2, 0), is 36 cm⁻¹, with 60% of its kinetic energy on Cd and 38% on Se. Under 40 cm⁻¹ the fit can be off by tens of cm⁻¹, and can hide a weak instability. A mode can be low because its atoms are heavy, so these shares needn't show which atom is held most loosely.", "A separate calculation of its harmonic spectrum, by frozen waves, found no imaginary mode at its own wavevectors."]}, "run_times": {"this_property": ["Drawing of randomly displaced supercells: 1 s on 4 vCPUs (AMD EPYC).", "r²SCAN+rVV10 single point, 140 runs: from 8 s (24 atoms, 12 k-points) to 76 s (40 atoms, 16 k-points) on 16 vCPUs (Intel Xeon), summing to 43 min.", "r²SCAN+rVV10 single point, 4 runs (24 atoms, 9 k-points): 15 to 32 s each on 4 vCPUs (Intel Xeon), summing to 1.8 min.", "r²SCAN DFPT permittivity and Born charges with their ground state (8 atoms, 75 k-points, further k-points of its own for the field's response): 73 s on 4 vCPUs (Intel Xeon).", "phono3py and FourPhonon, phonon Boltzmann transport with three-phonon scattering and randomly sampled four-phonon processes, after a fit of force constants to given forces (8 atoms, 1,210 three-phonon q-points): 2.5 min on 16 vCPUs (Intel Xeon).", "Together these used 12 vCPU-hours."]}}